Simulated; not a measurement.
{"material": "amorphous Ge₃₈Sn₅Se₅₇", "nominal_atomic_percent": {"Ge": 38.0, "Se": 57.0, "Sn": 5.0}, "how_its_cells_were_made": "A learned potential (a NEP) cooled 6 melts of about 100 atoms (starting temperature 1200 K) at 0.7 K/ps, under 0.3 GPa, and another, PET-MAD, annealed them. VASP, in r²SCAN+rVV10 without spin, then relaxed each glass's atoms and volume at 0 K. The melts were cooled under a load, which was chosen to bring six trial glasses near their measured densities. So fast a quench leaves more disorder than a real glass has, and the composition may really crystallise or unmix.", "cell": "Number 2 of 6. One cell's values scatter about the glass's.", "atoms_in_the_cell": {"Ge": 38, "Se": 57, "Sn": 5}, "structure": {"method": "A learned potential's quench, last relaxed in r²SCAN+rVV10 by our DFT code.", "cubic_cell_side_angstrom": 14.101, "positions_angstrom": {"Ge": [[2.18, 0.62, 2.29], [1.98, 10.04, 6.67], [12.19, 8.19, 0.44], [7.3, 11.83, 7.82], [12.4, 8.73, 7.14], [12.54, 1.17, 2.94], [12.78, 1.86, 10.19], [3.12, 0.21, 8.85], [0.17, 9.04, 10.17], [9.18, 9.97, 7.06], [5.15, 7.82, 14.0], [8.19, 1.39, 7.45], [1.45, 5.9, 8.37], [12.77, 12.4, 5.12], [9.25, 2.53, 4.35], [11.47, 13.32, 11.09], [6.57, 12.03, 11.57], [4.69, 13.22, 4.2], [6.62, 6.27, 9.76], [6.28, 4.59, 6.04], [12.82, 11.45, 13.55], [8.26, 6.0, 7.03], [4.42, 5.66, 12.56], [12.29, 1.67, 6.66], [7.71, 5.12, 13.02], [7.37, 4.82, 2.68], [4.08, 1.28, 5.84], [3.51, 10.52, 9.34], [13.05, 7.28, 5.15], [5.71, 8.83, 4.61], [2.3, 6.84, 5.12], [12.39, 9.99, 11.57], [9.37, 1.96, 0.41], [12.49, 4.85, 0.89], [6.82, 1.0, 10.16], [1.62, 6.11, 0.64], [6.01, 11.23, 0.94], [4.93, 3.3, 9.32]], "Se": [[0.38, 5.46, 6.11], [6.3, 13.21, 2.28], [8.22, 12.91, 10.04], [2.35, 9.04, 11.01], [5.4, 0.13, 8.18], [5.47, 11.24, 5.46], [9.65, 3.81, 12.81], [13.65, 2.15, 4.76], [13.46, 6.95, 9.4], [6.74, 7.78, 8.01], [12.34, 10.3, 1.49], [10.93, 11.2, 10.14], [5.55, 14.06, 12.07], [1.0, 11.94, 13.46], [0.05, 0.8, 1.25], [7.39, 6.44, 0.89], [0.14, 7.49, 13.42], [2.85, 2.39, 3.7], [0.41, 4.95, 2.29], [14.02, 10.43, 8.17], [2.61, 2.22, 10.04], [12.06, 13.54, 7.2], [7.63, 7.12, 11.73], [6.95, 2.28, 5.43], [0.78, 8.89, 4.6], [2.39, 12.59, 3.37], [7.3, 2.61, 1.8], [5.87, 3.69, 12.65], [5.38, 5.29, 3.85], [7.82, 4.4, 9.08], [2.63, 12.61, 10.4], [10.23, 2.89, 6.71], [8.58, 13.33, 6.3], [2.89, 7.81, 7.42], [4.11, 4.07, 7.05], [11.13, 13.48, 3.42], [2.04, 0.1, 6.79], [5.65, 10.1, 10.55], [13.49, 3.0, 8.27], [11.18, 6.67, 1.89], [7.79, 11.19, 13.46], [3.67, 0.78, 0.48], [9.21, 5.05, 4.08], [13.72, 13.76, 10.35], [10.93, 8.36, 12.52], [6.74, 9.41, 2.3], [4.25, 5.74, 10.13], [4.05, 10.9, 13.85], [13.48, 2.83, 12.19], [3.41, 7.28, 1.62], [10.47, 1.19, 10.23], [10.39, 8.32, 8.38], [2.34, 4.55, 13.1], [11.18, 2.99, 2.0], [11.33, 13.31, 13.46], [11.24, 10.39, 5.55], [8.19, 8.67, 5.15]], "Sn": [[1.95, 10.49, 1.43], [4.31, 3.26, 1.41], [12.28, 5.28, 12.17], [7.94, 11.46, 4.03], [1.66, 0.57, 12.28]]}}, "density": {"method": "The volume that VASP's r²SCAN+rVV10 gave after the learned potential's quench.", "known_error": "It was about 4% under the measured density in 32 chalcogenide glasses and films.", "g_per_cm3": 4.65}, "thermal_conductivity": {"method": "Calculated by the harmonic theory of Allen and Feldman, in r²SCAN+rVV10 without spin, by our plane-wave PAW DFT code. That relaxed the cell's atoms again at its volume, to 0.003 eV/Å, and found its force constants by perturbation theory, at 300 eV and Γ. They were interpolated to 4×4×4 wavevectors, with the long-ranged forces of the Born charges. A mode's diffusivity sums its couplings to the others by the heat flux, and we gave that sum's delta function a Gaussian's standard deviation of 0.4 meV, which is four spacings of the lower half of the modes. The modes have Bose–Einstein statistics, and the structure is frozen at every temperature. Anharmonicity, the long free paths of sound waves, any electrons' heat and a film's interfaces are left out.", "known_error": "It usually reads low, and it failed its check on changes. For about 35 chalcogenide glasses and films at room temperature, it gave a median of about 0.75 of the measured value, and 0.6 to 1.15 for eight in ten. Most bulk selenides read about 0.7, as did Ge₂Sb₂Te₅, the best-measured film, while one laboratory's films and two Te-rich glasses mostly read high. It followed the changes among bulk Ge–Ga–Se glasses, but among like tellurides it did worse than assuming none. Other temperatures are unchecked, and many such glasses soften or crystallise below 600 K.", "at_300_k_w_per_m_k": 0.171, "along_x_y_and_z_at_300_k_w_per_m_k": [0.166, 0.152, 0.193], "by_temperature_w_per_m_k": {"100 K": 0.152, "150 K": 0.162, "200 K": 0.167, "250 K": 0.169, "300 K": 0.171, "400 K": 0.172, "500 K": 0.173, "600 K": 0.173}}, "dielectric_response": {"method": "Perturbation theory in r²SCAN+rVV10 by our DFT code, on one shifted k-point, with the ions' part from the harmonic modes at Γ. One soft mode can dominate that part in a cell.", "known_error": "These weren't checked against measurements, and defect levels in a quenched cell's gap can inflate them. In 99 chalcogenide cells the electronic constant was a median 6% above that of a method in VASP, and the static one 9%.", "electronic_dielectric_constant": 8.85, "static_dielectric_constant": 21.6, "mean_born_charges_e": {"Ge": 2.26, "Se": -1.8, "Sn": 3.4}}, "run_times": ["r²SCAN+rVV10 relaxation, perturbation theory with a field and Allen–Feldman sums in our DFT code (100 atoms): 924 s on 16 vCPUs (AMD EPYC)."]}